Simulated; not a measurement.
{"formula": "BaSr2Ni", "space_group": "Pnna", "property": "Bader charges", "method": {"name": "r²SCAN, with Bader's analysis of the density", "program": "our DFT code", "known_error": "In our tests on over 100 crystals, our DFT code's and VASP's mean charges of an element differed by 0.01 e in the median, and by about 0.3 e at most, in perchlorates, where our DFT code's match a calculation with all the electrons."}, "notes": ["A Bader charge is not an oxidation state: in a salt it's usually smaller, and in an alloy it also counts how the atoms share the space.", "Our own script averages the atoms' charges, and gives any maximum of the density on a bond between two like atoms of a non-metal or metalloid to those atoms.", "Electrons between the atoms, as in an electride, count as an atom's unless the density has a maximum there."], "values": {"mean_charges_e": {"Ba": 0.74, "Sr": 0.65, "Ni": -2.04}, "mean_basin_volumes_Å3": {"Ba": 43.5, "Sr": 43.1, "Ni": 47.0}}, "structure": {"cell": {"a": 7.54, "b": 7.19, "c": 13.037}, "sites": [["Ba", "4d", 0.0911, 0.25, 0.25], ["Sr", "8e", 0.0784, 0.2302, 0.5746], ["Ni", "4c", 0.25, 0, 0.4105]], "relaxed_in": "r²SCAN", "starting_structure": "a calculated one from the Alexandria database"}, "ground_state": {"method": "r²SCAN", "program": "our DFT code", "energy_above_hull_meV_per_atom": 79, "magnetic_order": "none"}, "run_times": {"this_property": ["Our DFT code, r²SCAN single point with Bader charges (16 atoms, 144 k-points): 25 s on 16 vCPUs (AMD EPYC)."]}}